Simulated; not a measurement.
{"material": "monolayer SnS on Ti(10-10)", "family": "contacts to monolayer semiconductors", "design": {"channel": "SnS", "contact": "Ti", "face": "(10-10)"}, "system": "monolayer SnS on Ti(10-10)", "channel": "SnS", "contact": "Ti", "contact_structure": "hcp", "contact_face": "(10-10)", "method": "One unstrained sheet on a slab of the contact, relaxed in r²SCAN+rVV10 by our DFT code, with 0.1 eV of Gaussian smearing, from a structure that the learned potential PET-MAD had chosen and relaxed. The Fermi level and the electrostatic potential are from r²SCAN+rVV10 single points in our DFT code. The work of separation is from r²SCAN+rVV10 single points on the whole and its two parts, in our DFT code. The free sheet's HSE06 band edges, from our DFT code, with corrections for spin–orbit coupling and the k-mesh from r²SCAN+rVV10 in VASP 6.6.1 (our patched build), are placed by the electrostatic potential at the sheet's innermost atoms. The values are the cells' weighted mean.", "check_against_measurements": {"summary": "Against published spectra of 18 monolayers on clean conductors (such as those of Bruix et al.), hole barriers were 0.20 eV off (root mean square, and 0.64 at worst), and the change from one channel to another 0.13 eV off, while three monolayer transistors' electron barriers (Xing et al. and Liu et al.) were 0.16 to 0.63 eV under the calculated ones. The change from one contact to another is much less sure: in those spectra it was 0.23 eV off, no better than predicting no change (0.20), and in devices, mostly of thicker flakes that were calculated as one sheet, it was 0.34 eV off against 0.42, a gain that rests on one laboratory's series, with only 5 of 14 large calculated changes measured at half their size or more. One more measured contact gave no result, as its relaxation didn't settle. A later comparison, with one spectrum each of MoSSe, WSSe, PtTe₂, phosphorene, arsenene and PbI₂ (such as that of Sakano et al.), was worse: their hole barriers were 0.38 eV off (0.73 for phosphorene), and a change of channel 0.41 eV, against 0.73 for predicting none. Beyond those, only the dichalcogenides of Mo and W, PtSe₂, InSe and GaSe were compared. The other properties, the metallic compounds and most of the other contacts weren't.", "properties": {"electron barrier": {"bar": "missed, with an error of 0.23 eV in a change of contact in spectra, against 0.20 for predicting no change, though it met the bar in devices and, over all the spectra, for a change of channel", "least_change_taken_as_resolved": "0.45 eV"}, "hole barrier": {"bar": "missed, with an error of 0.23 eV in a change of contact in spectra, against 0.20 for predicting no change, though it met the bar in devices and, over all the spectra, for a change of channel", "least_change_taken_as_resolved": "0.45 eV"}}, "failed": {"a barrier's change between two contacts, against spectra": "an error in a change of 0.23 eV, against a bar of 0.40 and 0.20 for predicting no change, though it beat that against devices"}}, "limits": "This is an ideal, clean and static contact to an undoped sheet, unlike a metal that is evaporated straight onto one. The free sheet's edges are moved rigidly, which leaves out the contact's screening of the gap and the mixing of their states. Barriers read from transistors can be far lower. Only pure Fe, Co and Ni have spin, and no charge density wave is looked for, though a contact's free top layer can relax into one. The sheet can shift one thin slab's work function by up to about 0.3 eV.", "caution": "Some of these results are doubtful; see the notes after them.", "definitions": "The electron barrier is the sheet's conduction edge less the Fermi level, and the hole barrier the Fermi level less its valence edge. The spacing is between the two facing planes of atoms. Each element of the sheet's lower face counts as a plane of its own, and the spacing is to the mean height of whichever lies lower. The work of separation parts the two without letting either relax.", "free_sheet": {"structure": "puckered", "lattice_A": [3.959, 4.351], "ionisation_energy_eV": 5.134, "electron_affinity_eV": 2.996}, "values": {"electron_barrier_eV": 0.899, "hole_barrier_eV": 1.239, "work_function_of_slab_underside_eV": 3.886, "vacuum_level_change_on_adding_sheet_eV": 0.556, "rigid_work_of_separation_J_per_m2": 5.345, "spacing_between_outer_planes_A": 1.289}, "cells": [{"contact_thickness": "8 planes", "contact_strains": [0.0049, -0.0155], "area_A2": 120.58, "weight": 0.5, "values": {"electron_barrier_eV": 0.94, "hole_barrier_eV": 1.198, "work_function_of_slab_underside_eV": 3.87, "vacuum_level_change_on_adding_sheet_eV": 0.535, "rigid_work_of_separation_J_per_m2": 5.108, "spacing_between_outer_planes_A": 1.398}, "largest_force_eV_per_A": 0.026, "structure_from_learned_potential": {"cell_A": [[3.959, 8.701, 0.0], [-11.878, 4.351, 0.0], [0.0, 0.0, 28.045]], "symbols": ["Sn", "Sn", "S", "S", "Sn", "Sn", "S", "S", "Sn", "Sn", "S", "S", "Sn", "Sn", "S", "S", "Sn", "Sn", "S", "S", "Sn", "Sn", "S", "S", "Sn", "Sn", "S", "S", "Ti", "Ti", "Ti", "Ti", "Ti", "Ti", "Ti", "Ti", "Ti", "Ti", "Ti", "Ti", "Ti", "Ti", "Ti", "Ti", "Ti", "Ti", "Ti", "Ti", "Ti", "Ti", "Ti", "Ti", "Ti", "Ti", "Ti", "Ti", "Ti", "Ti", "Ti", "Ti", "Ti", "Ti", "Ti", "Ti", "Ti", "Ti", "Ti", "Ti", "Ti", "Ti", "Ti", "Ti", "Ti", "Ti", "Ti", "Ti", "Ti", "Ti", "Ti", "Ti", "Ti", "Ti", "Ti", "Ti", "Ti", "Ti", "Ti", "Ti", "Ti", "Ti", "Ti", "Ti", "Ti", "Ti", "Ti", "Ti", "Ti", "Ti", "Ti", "Ti"], "positions_A": [[-7.152, 10.549, 18.362], [-5.851, 13.458, 20.629], [-7.957, 11.991, 20.149], [-6.157, 12.771, 16.971], [-7.606, 15.704, 17.163], [-5.8, 17.556, 20.621], [-7.564, 15.673, 20.106], [-5.301, 17.776, 18.002], [-3.462, 11.762, 17.106], [-1.659, 13.121, 20.596], [-3.744, 11.699, 19.589], [-1.321, 13.776, 18.009], [-4.74, 14.698, 18.08], [-1.825, 17.257, 20.284], [-3.79, 15.912, 20.904], [-2.065, 16.934, 16.696], [-0.706, 5.634, 18.387], [1.471, 9.412, 19.278], [-0.064, 7.55, 20.24], [2.094, 7.504, 16.417], [-0.88, 9.987, 17.377], [2.475, 13.005, 20.978], [0.428, 11.501, 20.584], [1.484, 12.151, 17.084], [0.703, 14.825, 17.159], [1.793, 17.591, 20.736], [-0.03, 15.735, 21.045], [1.104, 17.294, 18.114], [-0.025, 0.063, 15.567], [1.021, 5.312, 16.073], [-2.396, 1.44, 15.908], [-1.18, 7.39, 15.873], [-4.58, 3.729, 15.886], [-3.654, 9.002, 15.878], [-6.511, 5.854, 16.016], [-5.955, 10.661, 15.815], [-8.489, 7.926, 15.956], [-8.464, 10.486, 14.567], [0.583, 2.669, 14.468], [1.132, 8.024, 14.328], [-1.617, 4.445, 15.029], [-0.999, 9.95, 14.52], [-3.752, 6.344, 14.447], [-7.074, 3.228, 14.472], [-6.137, 8.379, 14.324], [-9.131, 5.091, 14.983], [-6.819, 12.085, 13.16], [1.98, 4.351, 13.16], [-1.1, 0.967, 13.16], [-0.22, 6.284, 13.16], [-3.299, 2.9, 13.16], [-2.42, 8.218, 13.16], [-5.499, 4.834, 13.16], [-4.619, 10.152, 13.16], [-7.699, 6.768, 13.16], [-7.259, 9.426, 12.032], [-10.338, 6.042, 12.032], [2.42, 7.009, 12.032], [-0.66, 3.626, 12.032], [0.22, 8.943, 12.032], [-2.86, 5.559, 12.032], [-1.98, 10.877, 12.032], [-5.059, 7.493, 12.032], [-8.139, 4.109, 12.032], [-5.719, 11.118, 10.463], [-8.798, 7.734, 10.463], [0.0, 0.0, 10.463], [0.88, 5.317, 10.463], [-2.2, 1.934, 10.463], [-1.32, 7.251, 10.463], [-4.399, 3.867, 10.463], [-3.519, 9.185, 10.463], [-6.599, 5.801, 10.463], [-6.159, 8.46, 9.445], [-9.238, 5.076, 9.445], [-8.359, 10.393, 9.445], [0.44, 2.659, 9.445], [1.32, 7.976, 9.445], [-1.76, 4.592, 9.445], [-0.88, 9.91, 9.445], [-3.959, 6.526, 9.445], [-7.039, 3.142, 9.445], [-4.619, 10.152, 7.94], [-7.699, 6.768, 7.94], [-6.819, 12.085, 7.94], [1.98, 4.351, 7.94], [-1.1, 0.967, 7.94], [-0.22, 6.284, 7.94], [-3.299, 2.9, 7.94], [-2.42, 8.218, 7.94], [-5.499, 4.834, 7.94], [-5.059, 7.493, 7.0], [-8.139, 4.109, 7.0], [-7.259, 9.426, 7.0], [-10.338, 6.042, 7.0], [2.42, 7.009, 7.0], [-0.66, 3.626, 7.0], [0.22, 8.943, 7.0], [-2.86, 5.559, 7.0], [-1.98, 10.877, 7.0]]}, "structure_after_dft": {"cell_A": [[3.959, 8.701, 0.0], [-11.878, 4.351, 0.0], [0.0, 0.0, 28.045]], "symbols": ["Sn", "Sn", "S", "S", "Sn", "Sn", "S", "S", "Sn", "Sn", "S", "S", "Sn", "Sn", "S", "S", "Sn", "Sn", "S", "S", "Sn", "Sn", "S", "S", "Sn", "Sn", "S", "S", "Ti", "Ti", "Ti", "Ti", "Ti", "Ti", "Ti", "Ti", "Ti", "Ti", "Ti", "Ti", "Ti", "Ti", "Ti", "Ti", "Ti", "Ti", "Ti", "Ti", "Ti", "Ti", "Ti", "Ti", "Ti", "Ti", "Ti", "Ti", "Ti", "Ti", "Ti", "Ti", "Ti", "Ti", "Ti", "Ti", "Ti", "Ti", "Ti", "Ti", "Ti", "Ti", "Ti", "Ti", "Ti", "Ti", "Ti", "Ti", "Ti", "Ti", "Ti", "Ti", "Ti", "Ti", "Ti", "Ti", "Ti", "Ti", "Ti", "Ti", "Ti", "Ti", "Ti", "Ti", "Ti", "Ti", "Ti", "Ti", "Ti", "Ti", "Ti", "Ti"], "positions_A": [[-6.771, 10.007, 18.35], [-6.021, 13.306, 20.551], [-7.878, 11.757, 19.814], [-6.24, 12.724, 16.98], [-7.642, 15.581, 17.147], [-5.652, 17.301, 20.792], [-7.498, 15.563, 21.03], [-5.181, 17.597, 17.953], [-3.519, 11.782, 17.074], [-1.64, 13.062, 20.48], [-3.679, 11.634, 19.528], [-1.386, 13.663, 17.887], [-4.757, 14.802, 18.154], [-1.794, 17.407, 20.823], [-3.654, 15.669, 20.664], [-1.344, 16.541, 16.371], [-0.398, 5.556, 18.388], [1.914, 9.301, 19.185], [0.151, 7.493, 20.04], [2.223, 7.39, 16.384], [-0.494, 10.186, 17.473], [2.439, 13.0, 20.933], [0.51, 11.458, 20.29], [1.481, 12.255, 16.842], [0.816, 14.773, 17.701], [1.923, 17.515, 20.474], [0.1, 15.692, 20.248], [1.555, 17.385, 17.755], [-0.0, 0.069, 15.457], [1.045, 5.268, 15.948], [-2.312, 1.447, 15.808], [-1.367, 7.375, 15.84], [-4.718, 3.671, 15.809], [-3.458, 9.293, 15.654], [-6.603, 5.776, 15.931], [-5.93, 10.744, 15.722], [-8.586, 7.95, 15.761], [-8.424, 10.458, 14.56], [0.544, 2.707, 14.455], [1.134, 7.984, 14.382], [-1.65, 4.59, 14.908], [-0.882, 9.947, 14.47], [-3.895, 6.566, 14.672], [-7.137, 3.277, 14.438], [-6.236, 8.467, 14.344], [-9.23, 5.122, 15.006], [-6.819, 12.085, 13.09], [1.98, 4.351, 13.09], [-1.1, 0.967, 13.09], [-0.22, 6.284, 13.09], [-3.299, 2.9, 13.09], [-2.42, 8.218, 13.09], [-5.499, 4.834, 13.09], [-4.619, 10.152, 13.09], [-7.699, 6.768, 13.09], [-7.259, 9.426, 12.053], [-10.338, 6.042, 12.053], [2.42, 7.009, 12.053], [-0.66, 3.626, 12.053], [0.22, 8.943, 12.053], [-2.86, 5.559, 12.053], [-1.98, 10.877, 12.053], [-5.059, 7.493, 12.053], [-8.139, 4.109, 12.053], [-5.719, 11.118, 10.479], [-8.798, 7.734, 10.479], [0.0, 0.0, 10.479], [0.88, 5.317, 10.479], [-2.2, 1.934, 10.479], [-1.32, 7.251, 10.479], [-4.399, 3.867, 10.479], [-3.519, 9.185, 10.479], [-6.599, 5.801, 10.479], [-6.159, 8.46, 9.526], [-9.238, 5.076, 9.526], [-8.359, 10.393, 9.526], [0.44, 2.659, 9.526], [1.32, 7.976, 9.526], [-1.76, 4.592, 9.526], [-0.88, 9.91, 9.526], [-3.959, 6.526, 9.526], [-7.039, 3.142, 9.526], [-4.619, 10.152, 7.945], [-7.699, 6.768, 7.945], [-6.819, 12.085, 7.945], [1.98, 4.351, 7.945], [-1.1, 0.967, 7.945], [-0.22, 6.284, 7.945], [-3.299, 2.9, 7.945], [-2.42, 8.218, 7.945], [-5.499, 4.834, 7.945], [-5.059, 7.493, 7.066], [-8.139, 4.109, 7.066], [-7.259, 9.426, 7.066], [-10.338, 6.042, 7.066], [2.42, 7.009, 7.066], [-0.66, 3.626, 7.066], [0.22, 8.943, 7.066], [-2.86, 5.559, 7.066], [-1.98, 10.877, 7.066]]}}, {"contact_thickness": "10 planes", "contact_strains": [0.0049, -0.0155], "area_A2": 120.58, "weight": 0.5, "values": {"electron_barrier_eV": 0.858, "hole_barrier_eV": 1.28, "work_function_of_slab_underside_eV": 3.902, "vacuum_level_change_on_adding_sheet_eV": 0.576, "rigid_work_of_separation_J_per_m2": 5.583, "spacing_between_outer_planes_A": 1.18}, "largest_force_eV_per_A": 0.015, "structure_from_learned_potential": {"cell_A": [[3.959, 8.701, 0.0], [-11.878, 4.351, 0.0], [0.0, 0.0, 30.707]], "symbols": ["Sn", "Sn", "S", "S", "Sn", "Sn", "S", "S", "Sn", "Sn", "S", "S", "Sn", "Sn", "S", "S", "Sn", "Sn", "S", "S", "Sn", "Sn", "S", "S", "Sn", "Sn", "S", "S", "Ti", "Ti", "Ti", "Ti", "Ti", "Ti", "Ti", "Ti", "Ti", "Ti", "Ti", "Ti", "Ti", "Ti", "Ti", "Ti", "Ti", "Ti", "Ti", "Ti", "Ti", "Ti", "Ti", "Ti", "Ti", "Ti", "Ti", "Ti", "Ti", "Ti", "Ti", "Ti", "Ti", "Ti", "Ti", "Ti", "Ti", "Ti", "Ti", "Ti", "Ti", "Ti", "Ti", "Ti", "Ti", "Ti", "Ti", "Ti", "Ti", "Ti", "Ti", "Ti", "Ti", "Ti", "Ti", "Ti", "Ti", "Ti", "Ti", "Ti", "Ti", "Ti", "Ti", "Ti", "Ti", "Ti", "Ti", "Ti", "Ti", "Ti", "Ti", "Ti", "Ti", "Ti", "Ti", "Ti", "Ti", "Ti", "Ti", "Ti", "Ti", "Ti", "Ti", "Ti", "Ti", "Ti", "Ti", "Ti", "Ti", "Ti"], "positions_A": [[-15.195, 16.18, 19.628], [-13.196, 17.675, 23.131], [-14.845, 15.837, 22.238], [-12.855, 18.218, 20.515], [-16.128, 19.169, 20.903], [-14.087, 22.97, 21.623], [-15.424, 21.028, 22.721], [-13.296, 21.071, 18.95], [-12.018, 15.122, 20.582], [-9.419, 17.69, 22.746], [-11.261, 16.016, 23.283], [-9.64, 17.463, 19.264], [-11.034, 19.964, 20.65], [-9.548, 22.177, 23.635], [-11.616, 21.018, 22.818], [-9.28, 22.017, 19.15], [-8.592, 10.574, 19.832], [-4.564, 13.267, 23.426], [-6.779, 11.981, 23.143], [-6.132, 12.568, 19.647], [-7.131, 15.062, 19.945], [-5.675, 17.973, 23.162], [-7.59, 16.212, 23.707], [-6.316, 17.403, 20.509], [-7.507, 20.107, 20.401], [-4.517, 22.643, 22.476], [-7.726, 20.621, 22.805], [-6.046, 22.138, 19.594], [-0.124, -0.12, 18.16], [0.615, 4.988, 18.332], [-1.895, 2.263, 18.208], [-1.582, 6.785, 18.352], [-4.082, 4.093, 18.449], [-3.466, 9.232, 18.161], [-6.501, 5.798, 18.596], [-6.0, 10.608, 18.416], [-8.847, 7.802, 18.507], [-8.547, 10.437, 17.086], [0.735, 2.404, 17.046], [1.206, 8.045, 17.34], [-1.757, 4.558, 16.826], [-0.866, 10.069, 17.144], [-4.098, 6.636, 17.114], [-7.002, 3.237, 16.998], [-6.401, 8.513, 16.89], [-9.111, 4.987, 17.677], [-6.819, 12.085, 15.682], [1.98, 4.351, 15.682], [-1.1, 0.967, 15.682], [-0.22, 6.284, 15.682], [-3.299, 2.9, 15.682], [-2.42, 8.218, 15.682], [-5.499, 4.834, 15.682], [-4.619, 10.152, 15.682], [-7.699, 6.768, 15.682], [-7.259, 9.426, 14.588], [-10.338, 6.042, 14.588], [2.42, 7.009, 14.588], [-0.66, 3.626, 14.588], [0.22, 8.943, 14.588], [-2.86, 5.559, 14.588], [-1.98, 10.877, 14.588], [-5.059, 7.493, 14.588], [-8.139, 4.109, 14.588], [-5.719, 11.118, 12.986], [-8.798, 7.734, 12.986], [0.0, 0.0, 12.986], [0.88, 5.317, 12.986], [-2.2, 1.934, 12.986], [-1.32, 7.251, 12.986], [-4.399, 3.867, 12.986], [-3.519, 9.185, 12.986], [-6.599, 5.801, 12.986], [-6.159, 8.46, 12.021], [-9.238, 5.076, 12.021], [-8.359, 10.393, 12.021], [0.44, 2.659, 12.021], [1.32, 7.976, 12.021], [-1.76, 4.592, 12.021], [-0.88, 9.91, 12.021], [-3.959, 6.526, 12.021], [-7.039, 3.142, 12.021], [-4.619, 10.152, 10.38], [-7.699, 6.768, 10.38], [-6.819, 12.085, 10.38], [1.98, 4.351, 10.38], [-1.1, 0.967, 10.38], [-0.22, 6.284, 10.38], [-3.299, 2.9, 10.38], [-2.42, 8.218, 10.38], [-5.499, 4.834, 10.38], [-5.059, 7.493, 9.437], [-8.139, 4.109, 9.437], [-7.259, 9.426, 9.437], [-10.338, 6.042, 9.437], [2.42, 7.009, 9.437], [-0.66, 3.626, 9.437], [0.22, 8.943, 9.437], [-2.86, 5.559, 9.437], [-1.98, 10.877, 9.437], [-3.519, 9.185, 7.893], [-6.599, 5.801, 7.893], [-5.719, 11.118, 7.893], [-8.798, 7.734, 7.893], [0.0, 0.0, 7.893], [0.88, 5.317, 7.893], [-2.2, 1.934, 7.893], [-1.32, 7.251, 7.893], [-4.399, 3.867, 7.893], [-3.959, 6.526, 7.0], [-7.039, 3.142, 7.0], [-6.159, 8.46, 7.0], [-9.238, 5.076, 7.0], [-8.359, 10.393, 7.0], [0.44, 2.659, 7.0], [1.32, 7.976, 7.0], [-1.76, 4.592, 7.0], [-0.88, 9.91, 7.0]]}, "structure_after_dft": {"cell_A": [[3.959, 8.701, 0.0], [-11.878, 4.351, 0.0], [0.0, 0.0, 30.707]], "symbols": ["Sn", "Sn", "S", "S", "Sn", "Sn", "S", "S", "Sn", "Sn", "S", "S", "Sn", "Sn", "S", "S", "Sn", "Sn", "S", "S", "Sn", "Sn", "S", "S", "Sn", "Sn", "S", "S", "Ti", "Ti", "Ti", "Ti", "Ti", "Ti", "Ti", "Ti", "Ti", "Ti", "Ti", "Ti", "Ti", "Ti", "Ti", "Ti", "Ti", "Ti", "Ti", "Ti", "Ti", "Ti", "Ti", "Ti", "Ti", "Ti", "Ti", "Ti", "Ti", "Ti", "Ti", "Ti", "Ti", "Ti", "Ti", "Ti", "Ti", "Ti", "Ti", "Ti", "Ti", "Ti", "Ti", "Ti", "Ti", "Ti", "Ti", "Ti", "Ti", "Ti", "Ti", "Ti", "Ti", "Ti", "Ti", "Ti", "Ti", "Ti", "Ti", "Ti", "Ti", "Ti", "Ti", "Ti", "Ti", "Ti", "Ti", "Ti", "Ti", "Ti", "Ti", "Ti", "Ti", "Ti", "Ti", "Ti", "Ti", "Ti", "Ti", "Ti", "Ti", "Ti", "Ti", "Ti", "Ti", "Ti", "Ti", "Ti", "Ti", "Ti"], "positions_A": [[-14.601, 16.112, 19.738], [-13.08, 18.107, 23.036], [-14.827, 16.284, 22.324], [-12.678, 18.698, 20.511], [-16.165, 19.438, 20.768], [-13.844, 23.076, 21.867], [-15.539, 21.352, 22.724], [-13.138, 21.259, 18.821], [-11.885, 15.076, 20.81], [-9.043, 17.907, 22.422], [-11.074, 16.504, 22.992], [-9.695, 17.584, 19.348], [-10.966, 20.684, 20.842], [-8.315, 21.978, 23.364], [-10.293, 20.194, 23.222], [-8.666, 22.024, 18.847], [-7.862, 10.334, 19.621], [-4.644, 13.677, 23.332], [-6.767, 12.287, 23.001], [-5.934, 12.686, 19.624], [-7.076, 15.175, 19.759], [-5.489, 18.028, 24.176], [-7.434, 16.378, 23.794], [-5.945, 17.748, 20.22], [-7.599, 19.922, 20.578], [-4.405, 22.929, 22.35], [-6.406, 20.186, 22.765], [-5.775, 21.795, 19.586], [0.009, -0.22, 18.154], [0.494, 4.84, 18.263], [-1.858, 2.263, 18.517], [-1.472, 6.772, 18.383], [-4.145, 4.202, 18.576], [-3.099, 9.182, 18.436], [-6.38, 6.064, 18.57], [-5.417, 10.806, 18.331], [-8.868, 7.776, 18.24], [-8.518, 10.491, 16.929], [0.581, 2.416, 17.023], [1.118, 8.066, 17.386], [-1.824, 4.532, 16.874], [-0.907, 10.143, 16.894], [-4.048, 6.745, 17.118], [-7.015, 3.171, 17.029], [-6.428, 8.639, 16.904], [-9.034, 4.998, 17.631], [-6.819, 12.085, 15.628], [1.98, 4.351, 15.628], [-1.1, 0.967, 15.628], [-0.22, 6.284, 15.628], [-3.299, 2.9, 15.628], [-2.42, 8.218, 15.628], [-5.499, 4.834, 15.628], [-4.619, 10.152, 15.628], [-7.699, 6.768, 15.628], [-7.259, 9.426, 14.572], [-10.338, 6.042, 14.572], [2.42, 7.009, 14.572], [-0.66, 3.626, 14.572], [0.22, 8.943, 14.572], [-2.86, 5.559, 14.572], [-1.98, 10.877, 14.572], [-5.059, 7.493, 14.572], [-8.139, 4.109, 14.572], [-5.719, 11.118, 12.974], [-8.798, 7.734, 12.974], [0.0, 0.0, 12.974], [0.88, 5.317, 12.974], [-2.2, 1.934, 12.974], [-1.32, 7.251, 12.974], [-4.399, 3.867, 12.974], [-3.519, 9.185, 12.974], [-6.599, 5.801, 12.974], [-6.159, 8.46, 12.039], [-9.238, 5.076, 12.039], [-8.359, 10.393, 12.039], [0.44, 2.659, 12.039], [1.32, 7.976, 12.039], [-1.76, 4.592, 12.039], [-0.88, 9.91, 12.039], [-3.959, 6.526, 12.039], [-7.039, 3.142, 12.039], [-4.619, 10.152, 10.409], [-7.699, 6.768, 10.409], [-6.819, 12.085, 10.409], [1.98, 4.351, 10.409], [-1.1, 0.967, 10.409], [-0.22, 6.284, 10.409], [-3.299, 2.9, 10.409], [-2.42, 8.218, 10.409], [-5.499, 4.834, 10.409], [-5.059, 7.493, 9.497], [-8.139, 4.109, 9.497], [-7.259, 9.426, 9.497], [-10.338, 6.042, 9.497], [2.42, 7.009, 9.497], [-0.66, 3.626, 9.497], [0.22, 8.943, 9.497], [-2.86, 5.559, 9.497], [-1.98, 10.877, 9.497], [-3.519, 9.185, 7.893], [-6.599, 5.801, 7.893], [-5.719, 11.118, 7.893], [-8.798, 7.734, 7.893], [0.0, 0.0, 7.893], [0.88, 5.317, 7.893], [-2.2, 1.934, 7.893], [-1.32, 7.251, 7.893], [-4.399, 3.867, 7.893], [-3.959, 6.526, 7.035], [-7.039, 3.142, 7.035], [-6.159, 8.46, 7.035], [-9.238, 5.076, 7.035], [-8.359, 10.393, 7.035], [0.44, 2.659, 7.035], [1.32, 7.976, 7.035], [-1.76, 4.592, 7.035], [-0.88, 9.91, 7.035]]}}], "notes_on_the_results": {"notes": ["in the first cell, the contact's top atoms have rearranged, by up to 0.43 Å over the learned potential's relaxation and DFT's, while the slab's underside was held flat, so the barriers and the step in the vacuum level include any change that this makes in the contact", "in the first cell, the atoms of the sheet's lowest plane lie from 0.60 to 2.18 Å over the contact's top plane, and the barriers are means over places that differ by up to 0.31 eV", "in the second cell, the contact's top atoms have rearranged, by up to 0.66 Å over the learned potential's relaxation and DFT's, while the slab's underside was held flat, so the barriers and the step in the vacuum level include any change that this makes in the contact", "in the second cell, the atoms of the sheet's lowest plane lie from 0.44 to 2.13 Å over the contact's top plane, and the barriers are means over places that differ by up to 0.24 eV", "a bond in the sheet has changed by over 10%, so the barriers only say where the free sheet's edges would lie"]}, "run_times": ["starting structure from the learned potential PET-MAD, 2 runs (100 to 118 atoms): 133 to 148 s each on 16 vCPUs (AMD EPYC).", "r²SCAN+rVV10 relaxation in our DFT code, 4 runs (100 to 118 atoms): 1,398 to 3,826 s each on 60 vCPUs (AMD EPYC, Intel Xeon).", "r²SCAN+rVV10 single point in our DFT code, 2 runs (100 to 118 atoms): 205 to 207 s each on 60 vCPUs (AMD EPYC, Intel Xeon).", "r²SCAN+rVV10 single points on the whole and its two parts in our DFT code, 2 runs (100 to 118 atoms): 310 to 313 s each on 60 vCPUs (AMD EPYC)."]}